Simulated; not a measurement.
{"formula": "CsH2PO3", "space_group": "P2_1/c", "property": "effective masses", "method": {"name": "r²SCAN without spin–orbit coupling or phonons, as the bare bands' conductivity masses, averaged over each edge's carriers at 300 K", "program": "The DFT code and BoltzTraP2 26.3.1"}, "notes": ["A carrier's mass is the harmonic mean over directions.", "The distance to the next band is the least at one k-point, among the states within 0.1 eV of the edge.", "A density-of-states mass gives the effective density of states at 300 K, and can lie under the conductivity mass where a band isn't parabolic.", "Values are capped at 50 mₑ. A heavier mass is only rough, and the interpolation's noise can make it far too light.", "Coordinates of k are in the reciprocal axes of the conventional cell.", "The remaining notes are on the crystal's structure and ground state.", "The gap in r²SCAN is typically 20 to 30% too narrow, by our tests."], "caution": "Some of these results are doubtful; see the notes after them.", "structure": {"cell": {"a": 7.912, "b": 8.973, "c": 13.203, "beta": 104.82}, "sites": [["Cs", "4e", 0.0594, 0.0176, 0.2307], ["Cs", "4e", 0.401, 0.2468, 0.4878], ["H", "4e", 0.1918, 0.5938, 0.0219], ["H", "4e", 0.2305, 0.148, 0.6839], ["H", "4e", 0.2659, 0.6033, 0.5562], ["H", "4e", 0.3703, 0.6272, 0.2473], ["P", "4e", 0.0718, 0.7131, 0.0067], ["P", "4e", 0.4659, 0.0065, 0.7515], ["O", "4e", 0.0048, 0.7297, 0.1023], ["O", "4e", 0.0587, 0.1905, 0.5973], ["O", "4e", 0.1874, 0.6469, 0.491], ["O", "4e", 0.323, 0.1325, 0.7506], ["O", "4e", 0.4078, 0.5143, 0.6416], ["O", "4e", 0.4623, 0.5148, 0.8428]], "relaxed_in": "r²SCAN", "starting_structure": "a measured one from the Crystallography Open Database"}, "values": {"electron_mass_mₑ": 3.1, "electron_masses_by_direction_mₑ": {"at 26° from [101]": 1.8, "along b": 4.0, "at 3° from [10−1]": 5.5}, "electron_density_of_states_mass_mₑ": 6.0, "effective_density_of_conduction_states_at_300_K_per_cm3": 3.7e+20, "conduction_bottom_at": "near k = (0.33, 0, −0.33)", "distance_to_the_next_conduction_band_eV": 0.0, "hole_mass_mₑ": 42, "hole_masses_by_direction_mₑ": {"along b": 31, "at 21° from [101]": 36, "at 8° from [10−1]": "over 50"}, "hole_density_of_states_mass_mₑ": 23, "effective_density_of_valence_states_at_300_K_per_cm3": 2.9e+21, "valence_top_at": "near k = (0.33, 0, −0.33)", "distance_to_the_next_valence_band_eV": 0.0}, "ground_state": {"method": "r²SCAN", "program": "dft", "energy_above_hull_meV_per_atom": 8, "magnetic_order": "none"}, "notes_on_the_results": {"notes": ["Holes, whose edge lies at a point near k = (0.33, 0, −0.33): 30.7 mₑ along b, 36.5 at 21° from [101] and 87 at 8° from [10−1], with a harmonic mean of 42.0. Their density-of-states mass, with all bands and valleys, is 23.5 mₑ. At the edge's own wavevector, the next band lies 0.01 eV lower. Among the states within 0.1 eV of the edge, that vertical distance falls to zero."], "on_the_method": {"known_error": "We have no test on bands as narrow as its electrons' and holes', whose masses depend strongly on the functional, and whose real carriers often hop as small polarons."}}, "run_times": {"this_property": ["r²SCAN single point with band energies, 7 runs (56 atoms, 12 k-points): from 12 s (bands at 2 k-points) to 2.5 min (bands at 320 k-points) on 16 vCPUs (AMD EPYC), summing to 9.2 min.", "BoltzTraP2, band interpolation and Boltzmann transport (56 atoms, 22 bands, 536 irreducible k-points): 17 s on 4 vCPUs (AMD EPYC).", "Together these used 2.5 vCPU-hours."]}}